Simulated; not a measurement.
{"formula": "FeIr6Ga5", "space_group": "Immm", "property": "plasma frequency and Fermi velocity", "method": {"name": "r²SCAN", "program": "The DFT code and BoltzTraP2 26.3.1", "known_error": "In our tests on 28 metals, its plasma frequencies missed the measured ones by 13% in the median and were mostly too high, most of all in the magnets Fe and FeSn, at 1.7 and 2.6 times the measured."}, "notes": ["BoltzTraP2 interpolated the bands from 1331 irreducible k-points. The sums over the Fermi surface are at 300 K, without spin–orbit coupling. The plasma frequency is Drude's, unscreened. All electrons are taken to have one mean free path λ, which isn't calculated. Correlations that make electrons heavier are left out.", "These are the figures of the magnetic order that is given, and can change much with that order.", "The remaining notes are on the crystal's structure and ground state.", "r²SCAN puts the magnetic metals Cr, Fe and Co too low in energy beside many of their compounds, so one that has been made can seem unstable, most of all where that element is among its competing phases.", "r²SCAN can give a metal moments that are too large, or that the real one lacks, and can choose the wrong order."], "structure": {"cell": {"a": 4.275, "b": 6.027, "c": 12.827}, "sites": [["Fe", "2a", 0, 0, 0], ["Ir", "4h", 0, 0.2478, 0.5], ["Ir", "8l", 0, 0.2514, 0.1676], ["Ga", "2d", 0.5, 0, 0.5], ["Ga", "4i", 0, 0, 0.3327], ["Ga", "4j", 0.5, 0, 0.1634]], "relaxed_in": "r²SCAN", "starting_structure": "a calculated one from the Alexandria database"}, "values": {"plasma_frequency_eV": 3.47, "rms_fermi_velocity_1e5_m_per_s": 4.06, "resistivity_times_mean_free_path_1e-16_ohm_m2": 24.9, "lowest_plasma_frequency_eV": 3.28, "highest_plasma_frequency_eV": 3.69, "resistivity_times_mean_free_path_along_best_axis_1e-16_ohm_m2": 22.0, "resistivity_times_mean_free_path_along_worst_axis_1e-16_ohm_m2": 28.8, "spin_polarisation_of_current_percent": 76}, "ground_state": {"method": "r²SCAN", "program": "dft", "energy_above_hull_meV_per_atom": 7, "magnetic_order": "ferromagnetic"}, "notes_on_the_results": {"notes": ["The plasma frequency is 3.69 eV along a, 3.42 along c and 3.28 along b, with a root mean square of 3.47.", "The resistivity times λ is 22.0 × 10⁻¹⁶ Ω m² along a, 24.7 along b and 28.8 along c, with a harmonic mean of 24.9.", "The mean plasma frequency is 3.26 eV for the majority spin and 1.19 eV for the minority spin, which add in squares. In these sums the two spins have 0.11 and 0.28 states per eV and atom, with root-mean-square velocities of 7.24 and 1.64 × 10⁵ m/s. With one relaxation time, the current's spin polarisation is 76%, in favour of the majority spin."]}, "run_times": {"this_property": ["r²SCAN single point with band energies, 10 runs (12 atoms, 512 k-points, spin-polarised): from 25 s (bands at 93 k-points) to 58 s (bands at 320 k-points) on 16 vCPUs (AMD EPYC), summing to 7.4 min.", "BoltzTraP2, band interpolation and Boltzmann transport, 4 runs (12 atoms): from 25 s (18 bands, 93 irreducible k-points) to 45 s (19 bands, 1,331 irreducible k-points) on 4 vCPUs, summing to 2.2 min.", "Together these used 2.1 vCPU-hours."]}}